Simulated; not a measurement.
{"subject": "A step of wet etching: the Si–N bond of Si(CH₃)(NH₂)₂–NHSiH₃, attacked in water by HF with H₃PO₄, with 3 further water molecules", "context": "The cluster is a free molecule that stands for one site of SiCN, with no lattice to hold it. The etchant is met in hot phosphoric acid with a fluoride. Clusters and etchants are crossed systematically, so this needn't be a workable etch, and one step's rate isn't a film's etch rate.", "cluster_smiles": "C[Si:1](N)(N)[NH:2][SiH3]", "etchant_smiles": "[FH:3].OP(O)(O)=O", "numbered_atoms": "1 is the centre, 2 leaves it, and 3 or an atom like it attacks. Protons on N, O, S and halogens are free to move, so the names are of the starting forms.", "total_charge": 0, "method": {"search": "A learned potential (OrbMol-v2), with a correction for the solvent that we fitted to DFT, searched at random for the complexes, intermediates and saddles, with protons passing directly or by way of the other molecules. It kept only paths on which the named etchant breaks the named bond, though a water may bind the centre too, and which leave the cluster's other bonds whole. So an attack by another of the molecules, on another bond or on a capping group may be faster. Most of that search ran on a quicker network that we taught to copy the potential, which then refined the lowest. All structures are closed shells, so no path by way of radicals, or of the solid's own electrons and holes, was searched.", "structures_and_vibrations": "B3LYP-D4 in PySCF, in a C-PCM continuum of water with SMD's radii (but at least 2 Å for metals), then converged the lowest candidates, followed each saddle downhill to both its ends by relaxations in short steps, and gave the vibrations, by differences of its forces. Its basis is def2-SVP on H to F, and def2-TZVP on heavier atoms without the main groups' f functions, with diffuse functions on N, chalcogens and halogens. Every structure, vibration and energy here is from DFT or beyond. ", "energies": "Final energies are single points by PySCF, in the def2-TZVPD basis with density fitting, in SMD's continuum of water at 25 °C, with SMD18's radii for Br and I and at least 2 Å for each metal. Elements past Kr have def2's scalar-relativistic core potentials, and there is no other relativity, no spin–orbit coupling and no counterpoise correction. The second continuum is C-PCM, with 1.2 times the van der Waals radii (1.32 Å for H, and at least 2.4 Å for metals) and no surface tensions. The values in a vacuum are on the same structures. There most ions with two or more negative charges don't bind their last electrons, which only the basis holds in. CCSD(T) is a composite estimate of its basis limit in a vacuum, with ωB97M-V's solvation energy added: Hartree–Fock in quadruple zeta, MP2's correlation extrapolated from triple and quadruple zeta (both by PySCF), and Psi4's DLPNO-CCSD(T) less its local MP2 in triple zeta, with its normal cut-offs, but for a tight one on pairs and looser ones on triples. The bases are jun-cc-pV(n+d)Z for H, B to F and Al to Cl, cc-pwCVnZ for the d block, and aug-cc-pwCVnZ less its highest diffuse shell for the heavier p block, with core potentials from Cu on. The d block's outer cores and the heavier p block's d shells are correlated, and other cores are frozen. On 14 small reactions of ours, the local approximation was 0.014 eV (0.6% of their mean size) from canonical CCSD(T) on average, and at most 0.04 eV (3%), and bound every complex a little too weakly.", "charges_and_bond_orders": "Charges, Wiberg's bond orders (both in intrinsic atomic orbitals) and frontier levels are ωB97M-V's in SMD. Atoms are numbered by their lines in that point's own structure, and angles are in degrees.", "free_energies": "A free energy adds to each method's energy the zero-point and thermal terms of a rigid rotor and harmonic oscillator, with Grimme's free-rotor entropy for soft modes, at 1 mol/L. Each state is the lowest arrangement that was found for it, with no symmetry number or entropy of conformers, so values are for one bond. Changes of conformer and of hydrogen bonds, the moves of protons away from an intermediate's centre or within the reactants' and products' complexes, and a metal's uptake of water are all taken to be fast.", "barriers_and_rates": "The barrier is the largest rise in free energy along the path, from the separate reactants, their complex, or any intermediate that is reached before that rise's top. B3LYP-D4, with estimated thermal terms, judges which minima off the path are so reached. But where such a minimum seemed deep enough to raise the barrier, and its way in lay within about 30 kJ/mol of that top, ωB97M-V at 25 °C settles it for all methods. Every method's barrier is along the path that is lowest by ωB97M-V, which needn't be its own lowest. Rates are Eyring's, with no tunnelling or recrossing. The continuum is that of pure water at 25 °C at every temperature, which is a rough stand-in for a hot or concentrated bath, and its own entropy is counted in the energy. Bringing molecules together costs a gas's entropy here, so a barrier from the separate reactants probably grows too fast with temperature, by roughly 15 kJ/mol in 100 K, and these rates give no reliable activation energy. One sort of minimum off the path doesn't count towards the barrier: one with another of the molecules on its centre, if breaking the named bond from there was found to be clearly easier than returning to the path."}, "known_errors": "These calculations missed their check against measurements, in every method. On 31 measured rates of molecules in water, ωB97M-V's barriers are 13 kJ/mol (17%) off on average, which is over a hundredfold in rate. It orders 49 of 53 clearly different pairs of molecules' rates rightly, but its differences are about as far off as the measured ones are large. Against 19 etch rates of Si, Ge and their compounds, each taken as one site's barrier, it's 27 kJ/mol (30%) off, and orders only 16 of 21 clear pairs rightly, so it doesn't predict selectivities. Its 22 activation energies are 30 kJ/mol (51%) too low on average. No molecule tested an oxidation, fluoride's attack on Si, or any bond of Si or Ge but Si–O, and nothing tested HfO₂, ZrO₂, a low-k film or any III–V compound but AlN. For Si–N bonds, ωB97M-V's barriers are 38 kJ/mol (40%) too low on average against six etch rates of silicon nitride, and they wrongly make it faster than silica in dilute HF. In our own tests, three new searches in place of the one, with an earlier and less thorough way of following them up, moved 102 barriers by 4 kJ/mol (6%) on average, 13 of them by over 10, and by at most 26. Converging and vibrating the structures again in a triple-zeta basis on every atom moved 21 smaller cases' barriers by 1.2 kJ/mol (1.4%) on average, and by at most 4. The forces leave out the grid's response. Adding it, on a finer grid, moved 34 structures' free energies by 0.3 kJ/mol on average (0.4% of a typical barrier), and by at most 3.", "separate_reactants": {"about": "The zero of every level is the cluster alone at 1 mol/L, and the etchant together with its waters at 1 mol/L, each in the continuum. That leaves out the coming together of HF and H₃PO₄ from a dilute bath, whose free energy is +3 kJ/mol by ωB97M-V at 1 mol/L, from three waters round each.", "cluster": {"centre": "Si2", "centre's_charge": 1.68, "centre's_neighbours": [{"atoms": "Si2–N5", "group": "NH(Si), which leaves", "length_ang": 1.739, "bond_order": 0.75, "charge": -1.2, "hydrogen_bonds_accepted": 0}, {"atoms": "Si2–C1", "group": "CH₃", "length_ang": 1.864, "bond_order": 0.79, "charge": -0.93, "angle_from_the_leaving_atom": 107}, {"atoms": "Si2–N3", "group": "NH₂", "length_ang": 1.724, "bond_order": 0.81, "charge": -1.04, "hydrogen_bonds_accepted": 0, "angle_from_the_leaving_atom": 103}, {"atoms": "Si2–N4", "group": "NH₂", "length_ang": 1.727, "bond_order": 0.82, "charge": -1.05, "hydrogen_bonds_accepted": 0, "angle_from_the_leaving_atom": 118}], "highest_filled_eV": -9.227, "lowest_empty_eV": 0.889}, "etchant_with_its_waters": {"molecules": "H₃PO₄ + HF + 3 H₂O", "highest_filled_eV": -11.449}}, "mechanism": "associative: the centre takes a new group, and the bond breaks afterwards", "lowest_path_found": [{"point": "the reactants' complex", "molecules": "Si₂CH₁₃N₃²⁺ + H₂PO₄⁻ + F⁻ + 3 H₂O", "free_energy_at_25_C_kJ_per_mol": {"ωB97M-V": -15.2, "PBE0-D3(BJ)": -29.9, "r²SCAN-D4": -26.8, "LC-ωPBE-D3(BJ)": -25.9, "ωB97M-V in C-PCM": 3.0}, "energy_without_thermal_terms_by_ωB97M-V_kJ_per_mol": -94.3, "centre": "Si2", "centre's_charge": 1.72, "centre's_neighbours": [{"atoms": "Si2–N5", "group": "NH(Si), which leaves", "length_ang": 1.684, "bond_order": 0.92, "charge": -1.18, "hydrogen_bonds_accepted": 0}, {"atoms": "Si2–C1", "group": "CH₃", "length_ang": 1.828, "bond_order": 0.9, "charge": -0.91, "angle_from_the_leaving_atom": 117}, {"atoms": "Si2–N3", "group": "NH₃", "length_ang": 1.816, "bond_order": 0.63, "charge": -0.82, "hydrogen_bonds_accepted": 0, "angle_from_the_leaving_atom": 110}, {"atoms": "Si2–N4", "group": "NH₃", "length_ang": 1.812, "bond_order": 0.63, "charge": -0.81, "hydrogen_bonds_accepted": 0, "angle_from_the_leaving_atom": 109}]}, {"point": "saddle 1", "what": "Between the two ends of its descents, Si2–F7 forms.", "unstable_mode_per_cm": "98i", "that_mode_mostly_changes": ["Si2–F7"], "free_energy_at_25_C_kJ_per_mol": {"ωB97M-V": -9.1, "PBE0-D3(BJ)": -9.9, "r²SCAN-D4": -14.1, "LC-ωPBE-D3(BJ)": -14.6, "ωB97M-V in C-PCM": 18.5}, "energy_without_thermal_terms_by_ωB97M-V_kJ_per_mol": -92.0, "centre": "Si2", "centre's_charge": 1.7, "centre's_neighbours": [{"atoms": "Si2–N5", "group": "NH(Si), which leaves", "length_ang": 1.689, "bond_order": 0.91, "charge": -1.15, "hydrogen_bonds_accepted": 0}, {"atoms": "Si2–C1", "group": "CH₃", "length_ang": 1.852, "bond_order": 0.84, "charge": -0.91, "angle_from_the_leaving_atom": 109}, {"atoms": "Si2–N3", "group": "NH₃", "length_ang": 1.817, "bond_order": 0.62, "charge": -0.79, "hydrogen_bonds_accepted": 0, "angle_from_the_leaving_atom": 116}, {"atoms": "Si2–N4", "group": "NH₃", "length_ang": 1.833, "bond_order": 0.6, "charge": -0.78, "hydrogen_bonds_accepted": 0, "angle_from_the_leaving_atom": 117}, {"atoms": "Si2–F7", "group": "F", "length_ang": 2.39, "bond_order": 0.13, "charge": -0.66, "hydrogen_bonds_accepted": 2, "angle_from_the_leaving_atom": 77}], "other_imaginary_modes_counted_as_real_per_cm": ["14i"]}, {"point": "intermediate 1", "what": "an adduct", "molecules": "Si₂CH₁₃N₃F⁺ + H₂PO₄⁻ + 3 H₂O", "free_energy_at_25_C_kJ_per_mol": {"ωB97M-V": -66.9, "PBE0-D3(BJ)": -68.2, "r²SCAN-D4": -72.1, "LC-ωPBE-D3(BJ)": -71.7, "ωB97M-V in C-PCM": -48.5}, "energy_without_thermal_terms_by_ωB97M-V_kJ_per_mol": -155.8, "centre": "Si2", "centre's_charge": 1.72, "centre's_neighbours": [{"atoms": "Si2–N5", "group": "NH(Si), which leaves", "length_ang": 1.744, "bond_order": 0.79, "charge": -1.14, "hydrogen_bonds_accepted": 1}, {"atoms": "Si2–C1", "group": "CH₃", "length_ang": 1.856, "bond_order": 0.83, "charge": -0.91, "angle_from_the_leaving_atom": 125}, {"atoms": "Si2–N3", "group": "NH₃", "length_ang": 1.86, "bond_order": 0.58, "charge": -0.79, "hydrogen_bonds_accepted": 0, "angle_from_the_leaving_atom": 121}, {"atoms": "Si2–N4", "group": "NH₃", "length_ang": 1.994, "bond_order": 0.45, "charge": -0.78, "hydrogen_bonds_accepted": 0, "angle_from_the_leaving_atom": 89}, {"atoms": "Si2–F7", "group": "F", "length_ang": 1.743, "bond_order": 0.46, "charge": -0.61, "hydrogen_bonds_accepted": 1, "angle_from_the_leaving_atom": 89}]}, {"point": "saddle 2", "what": "Between the two ends of its descents, H34 moves from O11 to N5.", "unstable_mode_per_cm": "759i", "that_mode_mostly_changes": ["O11–H34", "N5–H34"], "free_energy_at_25_C_kJ_per_mol": {"ωB97M-V": -38.7, "PBE0-D3(BJ)": -49.3, "r²SCAN-D4": -54.3, "LC-ωPBE-D3(BJ)": -48.4, "ωB97M-V in C-PCM": -23.0}, "energy_without_thermal_terms_by_ωB97M-V_kJ_per_mol": -119.5, "note": "By ωB97M-V, with the thermal terms, it lies under a neighbouring minimum, and so is no barrier from that side.", "centre": "Si2", "centre's_charge": 1.73, "centre's_neighbours": [{"atoms": "Si2–N5", "group": "NH₂(Si), which leaves", "length_ang": 1.794, "bond_order": 0.68, "charge": -1.04, "hydrogen_bonds_accepted": 0}, {"atoms": "Si2–C1", "group": "CH₃", "length_ang": 1.856, "bond_order": 0.85, "charge": -0.9, "angle_from_the_leaving_atom": 124}, {"atoms": "Si2–N3", "group": "NH₃", "length_ang": 1.992, "bond_order": 0.45, "charge": -0.78, "hydrogen_bonds_accepted": 0, "angle_from_the_leaving_atom": 90}, {"atoms": "Si2–N4", "group": "NH₃", "length_ang": 1.854, "bond_order": 0.6, "charge": -0.78, "hydrogen_bonds_accepted": 0, "angle_from_the_leaving_atom": 116}, {"atoms": "Si2–F7", "group": "F", "length_ang": 1.708, "bond_order": 0.49, "charge": -0.63, "hydrogen_bonds_accepted": 0, "angle_from_the_leaving_atom": 89}], "other_changing_bonds": [{"atoms": "N5–H34", "length_ang": 1.227, "bond_order": 0.48}, {"atoms": "O11–H34", "length_ang": 1.285, "bond_order": 0.35}]}, {"point": "intermediate 2", "what": "an adduct", "molecules": "Si₂CH₁₄N₃F²⁺ + HPO₄²⁻ + 3 H₂O", "free_energy_at_25_C_kJ_per_mol": {"ωB97M-V": -30.9, "PBE0-D3(BJ)": -40.0, "r²SCAN-D4": -43.8, "LC-ωPBE-D3(BJ)": -40.1, "ωB97M-V in C-PCM": -10.9}, "energy_without_thermal_terms_by_ωB97M-V_kJ_per_mol": -120.3, "centre": "Si2", "centre's_charge": 1.74, "centre's_neighbours": [{"atoms": "Si2–N5", "group": "NH₂(Si), which leaves", "length_ang": 1.819, "bond_order": 0.64, "charge": -0.99, "hydrogen_bonds_accepted": 0}, {"atoms": "Si2–C1", "group": "CH₃", "length_ang": 1.853, "bond_order": 0.86, "charge": -0.9, "angle_from_the_leaving_atom": 122}, {"atoms": "Si2–N3", "group": "NH₃", "length_ang": 1.984, "bond_order": 0.46, "charge": -0.78, "hydrogen_bonds_accepted": 0, "angle_from_the_leaving_atom": 89}, {"atoms": "Si2–N4", "group": "NH₃", "length_ang": 1.847, "bond_order": 0.61, "charge": -0.79, "hydrogen_bonds_accepted": 0, "angle_from_the_leaving_atom": 116}, {"atoms": "Si2–F7", "group": "F", "length_ang": 1.703, "bond_order": 0.5, "charge": -0.63, "hydrogen_bonds_accepted": 0, "angle_from_the_leaving_atom": 88}]}, {"point": "saddle 3", "what": "Between the two ends of its descents, Si2–O13 forms and H32 moves from O13 to O10.", "unstable_mode_per_cm": "90i", "that_mode_mostly_changes": ["Si2–O13"], "free_energy_at_25_C_kJ_per_mol": {"ωB97M-V": -24.0, "PBE0-D3(BJ)": -24.5, "r²SCAN-D4": -32.0, "LC-ωPBE-D3(BJ)": -31.1, "ωB97M-V in C-PCM": 2.5}, "energy_without_thermal_terms_by_ωB97M-V_kJ_per_mol": -114.1, "centre": "Si2", "centre's_charge": 1.73, "centre's_neighbours": [{"atoms": "Si2–N5", "group": "NH₂(Si), which leaves", "length_ang": 1.9, "bond_order": 0.54, "charge": -0.95, "hydrogen_bonds_accepted": 0}, {"atoms": "Si2–C1", "group": "CH₃", "length_ang": 1.849, "bond_order": 0.85, "charge": -0.91, "angle_from_the_leaving_atom": 100}, {"atoms": "Si2–N3", "group": "NH₃", "length_ang": 1.869, "bond_order": 0.58, "charge": -0.78, "hydrogen_bonds_accepted": 0, "angle_from_the_leaving_atom": 90}, {"atoms": "Si2–N4", "group": "NH₃", "length_ang": 1.956, "bond_order": 0.49, "charge": -0.76, "hydrogen_bonds_accepted": 0, "angle_from_the_leaving_atom": 164}, {"atoms": "Si2–F7", "group": "F", "length_ang": 1.651, "bond_order": 0.59, "charge": -0.58, "hydrogen_bonds_accepted": 0, "angle_from_the_leaving_atom": 87}, {"atoms": "Si2–O13", "group": "OH₂", "length_ang": 3.113, "bond_order": 0.04, "charge": -0.83, "hydrogen_bonds_accepted": 0, "angle_from_the_leaving_atom": 85}]}, {"point": "intermediate 3", "what": "an adduct", "molecules": "Si₂CH₁₅N₃OF⁺ + H₂PO₄⁻ + 2 H₂O", "free_energy_at_25_C_kJ_per_mol": {"ωB97M-V": -94.8, "PBE0-D3(BJ)": -89.3, "r²SCAN-D4": -98.0, "LC-ωPBE-D3(BJ)": -101.8, "ωB97M-V in C-PCM": -72.8}, "energy_without_thermal_terms_by_ωB97M-V_kJ_per_mol": -189.8, "centre": "Si2", "centre's_charge": 1.69, "centre's_neighbours": [{"atoms": "Si2–N5", "group": "NH₂(Si), which leaves", "length_ang": 1.988, "bond_order": 0.44, "charge": -0.92, "hydrogen_bonds_accepted": 0}, {"atoms": "Si2–C1", "group": "CH₃", "length_ang": 1.911, "bond_order": 0.76, "charge": -0.9, "angle_from_the_leaving_atom": 91}, {"atoms": "Si2–N3", "group": "NH₃", "length_ang": 1.966, "bond_order": 0.47, "charge": -0.77, "hydrogen_bonds_accepted": 0, "angle_from_the_leaving_atom": 89}, {"atoms": "Si2–N4", "group": "NH₃", "length_ang": 1.98, "bond_order": 0.45, "charge": -0.75, "hydrogen_bonds_accepted": 0, "angle_from_the_leaving_atom": 176}, {"atoms": "Si2–F7", "group": "F", "length_ang": 1.716, "bond_order": 0.49, "charge": -0.63, "hydrogen_bonds_accepted": 0, "angle_from_the_leaving_atom": 92}, {"atoms": "Si2–O13", "group": "OH", "length_ang": 1.781, "bond_order": 0.55, "charge": -0.85, "hydrogen_bonds_accepted": 2, "angle_from_the_leaving_atom": 88}], "imaginary_modes_counted_as_real_per_cm": ["22i"]}, {"point": "saddle 4", "what": "Between the two ends of its descents, Si2–N5 breaks.", "unstable_mode_per_cm": "97i", "that_mode_mostly_changes": ["Si2–N5"], "free_energy_at_25_C_kJ_per_mol": {"ωB97M-V": -71.0, "PBE0-D3(BJ)": -59.9, "r²SCAN-D4": -73.0, "LC-ωPBE-D3(BJ)": -69.0, "ωB97M-V in C-PCM": -51.0}, "energy_without_thermal_terms_by_ωB97M-V_kJ_per_mol": -161.9, "centre": "Si2", "centre's_charge": 1.74, "centre's_neighbours": [{"atoms": "Si2–N5", "group": "NH₂(Si), which leaves", "length_ang": 2.662, "bond_order": 0.14, "charge": -0.99, "hydrogen_bonds_accepted": 0}, {"atoms": "Si2–C1", "group": "CH₃", "length_ang": 1.871, "bond_order": 0.8, "charge": -0.91, "angle_from_the_leaving_atom": 177}, {"atoms": "Si2–N3", "group": "NH₃", "length_ang": 1.948, "bond_order": 0.47, "charge": -0.75, "hydrogen_bonds_accepted": 0, "angle_from_the_leaving_atom": 82}, {"atoms": "Si2–N4", "group": "NH₃", "length_ang": 1.925, "bond_order": 0.51, "charge": -0.76, "hydrogen_bonds_accepted": 0, "angle_from_the_leaving_atom": 84}, {"atoms": "Si2–F7", "group": "F", "length_ang": 1.678, "bond_order": 0.54, "charge": -0.61, "hydrogen_bonds_accepted": 0, "angle_from_the_leaving_atom": 76}, {"atoms": "Si2–O13", "group": "OH", "length_ang": 1.702, "bond_order": 0.66, "charge": -0.89, "hydrogen_bonds_accepted": 1, "angle_from_the_leaving_atom": 77}]}, {"point": "the products' complex", "molecules": "SiCH₁₀N₂OF⁺ + H₂PO₄⁻ + SiH₅N + 2 H₂O", "free_energy_at_25_C_kJ_per_mol": {"ωB97M-V": -118.2, "PBE0-D3(BJ)": -115.6, "r²SCAN-D4": -127.5, "LC-ωPBE-D3(BJ)": -119.8, "ωB97M-V in C-PCM": -104.4}, "energy_without_thermal_terms_by_ωB97M-V_kJ_per_mol": -202.5, "centre": "Si2", "centre's_charge": 1.79, "centre's_neighbours": [{"atoms": "Si2–N5", "group": "NH₂(Si), which leaves", "length_ang": 4.344, "bond_order": 0, "charge": -0.99, "hydrogen_bonds_accepted": 1}, {"atoms": "Si2–C1", "group": "CH₃", "length_ang": 1.862, "bond_order": 0.8, "charge": -0.93}, {"atoms": "Si2–N3", "group": "NH₃", "length_ang": 1.972, "bond_order": 0.44, "charge": -0.76, "hydrogen_bonds_accepted": 0}, {"atoms": "Si2–N4", "group": "NH₃", "length_ang": 1.968, "bond_order": 0.45, "charge": -0.77, "hydrogen_bonds_accepted": 0}, {"atoms": "Si2–F7", "group": "F", "length_ang": 1.647, "bond_order": 0.58, "charge": -0.6, "hydrogen_bonds_accepted": 0}, {"atoms": "Si2–O13", "group": "OH", "length_ang": 1.637, "bond_order": 0.78, "charge": -0.91, "hydrogen_bonds_accepted": 0}]}], "another_path": {"mechanism": "associative: the centre takes a new group, and the bond breaks afterwards", "points": ["the reactants' complex", "saddle 1", "intermediate 1", "saddle 2", "intermediate 2", {"point": "saddle 5", "what": "Between the two ends of its descents, Si2–O13 forms.", "unstable_mode_per_cm": "52i", "that_mode_mostly_changes": ["Si2–O13"], "free_energy_at_25_C_kJ_per_mol": {"ωB97M-V": -17.3, "PBE0-D3(BJ)": -19.6, "r²SCAN-D4": -26.6, "LC-ωPBE-D3(BJ)": -23.6, "ωB97M-V in C-PCM": 4.7}, "energy_without_thermal_terms_by_ωB97M-V_kJ_per_mol": -111.4, "centre": "Si2", "centre's_charge": 1.73, "centre's_neighbours": [{"atoms": "Si2–N5", "group": "NH₂(Si), which leaves", "length_ang": 1.876, "bond_order": 0.58, "charge": -0.95, "hydrogen_bonds_accepted": 0}, {"atoms": "Si2–C1", "group": "CH₃", "length_ang": 1.848, "bond_order": 0.85, "charge": -0.92, "angle_from_the_leaving_atom": 106}, {"atoms": "Si2–N3", "group": "NH₃", "length_ang": 1.901, "bond_order": 0.55, "charge": -0.78, "hydrogen_bonds_accepted": 0, "angle_from_the_leaving_atom": 88}, {"atoms": "Si2–N4", "group": "NH₃", "length_ang": 1.915, "bond_order": 0.53, "charge": -0.75, "hydrogen_bonds_accepted": 0, "angle_from_the_leaving_atom": 150}, {"atoms": "Si2–F7", "group": "F", "length_ang": 1.673, "bond_order": 0.55, "charge": -0.6, "hydrogen_bonds_accepted": 0, "angle_from_the_leaving_atom": 87}, {"atoms": "Si2–O13", "group": "OH₂", "length_ang": 3.06, "bond_order": 0.05, "charge": -0.83, "hydrogen_bonds_accepted": 1, "angle_from_the_leaving_atom": 83}]}, {"point": "intermediate 4", "what": "an adduct", "molecules": "Si₂CH₁₆N₃OF²⁺ + HPO₄²⁻ + 2 H₂O", "free_energy_at_25_C_kJ_per_mol": {"ωB97M-V": -59.0, "PBE0-D3(BJ)": -58.1, "r²SCAN-D4": -69.0, "LC-ωPBE-D3(BJ)": -67.2, "ωB97M-V in C-PCM": -35.8}, "energy_without_thermal_terms_by_ωB97M-V_kJ_per_mol": -159.7, "centre": "Si2", "centre's_charge": 1.68, "centre's_neighbours": [{"atoms": "Si2–N5", "group": "NH₂(Si), which leaves", "length_ang": 1.957, "bond_order": 0.48, "charge": -0.93, "hydrogen_bonds_accepted": 0}, {"atoms": "Si2–C1", "group": "CH₃", "length_ang": 1.901, "bond_order": 0.77, "charge": -0.9, "angle_from_the_leaving_atom": 95}, {"atoms": "Si2–N3", "group": "NH₃", "length_ang": 1.962, "bond_order": 0.48, "charge": -0.77, "hydrogen_bonds_accepted": 0, "angle_from_the_leaving_atom": 89}, {"atoms": "Si2–N4", "group": "NH₃", "length_ang": 1.96, "bond_order": 0.47, "charge": -0.75, "hydrogen_bonds_accepted": 0, "angle_from_the_leaving_atom": 171}, {"atoms": "Si2–F7", "group": "F", "length_ang": 1.699, "bond_order": 0.5, "charge": -0.63, "hydrogen_bonds_accepted": 0, "angle_from_the_leaving_atom": 90}, {"atoms": "Si2–O13", "group": "OH₂", "length_ang": 1.87, "bond_order": 0.46, "charge": -0.73, "hydrogen_bonds_accepted": 0, "angle_from_the_leaving_atom": 86}]}, {"point": "saddle 6", "what": "Between the two ends of its descents, H32 moves from O13 to O10.", "unstable_mode_per_cm": "603i", "that_mode_mostly_changes": ["O10–H32", "O13–H32"], "free_energy_at_25_C_kJ_per_mol": {"ωB97M-V": -68.4, "PBE0-D3(BJ)": -68.2, "r²SCAN-D4": -79.8, "LC-ωPBE-D3(BJ)": -77.5, "ωB97M-V in C-PCM": -46.9}, "energy_without_thermal_terms_by_ωB97M-V_kJ_per_mol": -158.4, "note": "By ωB97M-V, with the thermal terms, it lies under a neighbouring minimum, and so is no barrier from that side.", "centre": "Si2", "centre's_charge": 1.68, "centre's_neighbours": [{"atoms": "Si2–N5", "group": "NH₂(Si), which leaves", "length_ang": 1.96, "bond_order": 0.48, "charge": -0.93, "hydrogen_bonds_accepted": 0}, {"atoms": "Si2–C1", "group": "CH₃", "length_ang": 1.906, "bond_order": 0.76, "charge": -0.9, "angle_from_the_leaving_atom": 94}, {"atoms": "Si2–N3", "group": "NH₃", "length_ang": 1.982, "bond_order": 0.46, "charge": -0.77, "hydrogen_bonds_accepted": 0, "angle_from_the_leaving_atom": 90}, {"atoms": "Si2–N4", "group": "NH₃", "length_ang": 1.972, "bond_order": 0.46, "charge": -0.75, "hydrogen_bonds_accepted": 0, "angle_from_the_leaving_atom": 174}, {"atoms": "Si2–F7", "group": "F", "length_ang": 1.704, "bond_order": 0.49, "charge": -0.63, "hydrogen_bonds_accepted": 0, "angle_from_the_leaving_atom": 89}, {"atoms": "Si2–O13", "group": "OH₂", "length_ang": 1.819, "bond_order": 0.5, "charge": -0.78, "hydrogen_bonds_accepted": 0, "angle_from_the_leaving_atom": 88}], "other_changing_bonds": [{"atoms": "O10–H32", "length_ang": 1.248, "bond_order": 0.39}, {"atoms": "O13–H32", "length_ang": 1.17, "bond_order": 0.45}]}, "intermediate 3", "saddle 4", "the products' complex"]}, "other_minima": [{"point": "intermediate 5", "what": "an adduct", "molecules": "Si₂CH₁₅PN₃O₄F + 3 H₂O", "free_energy_at_25_C_kJ_per_mol": {"ωB97M-V": -104.9, "PBE0-D3(BJ)": -98.5, "r²SCAN-D4": -105.6, "LC-ωPBE-D3(BJ)": -111.1, "ωB97M-V in C-PCM": -89.5}, "energy_without_thermal_terms_by_ωB97M-V_kJ_per_mol": -202.6, "centre": "Si2", "centre's_charge": 1.68, "centre's_neighbours": [{"atoms": "Si2–N5", "group": "NH₂(Si), which leaves", "length_ang": 1.983, "bond_order": 0.45, "charge": -0.92, "hydrogen_bonds_accepted": 0}, {"atoms": "Si2–C1", "group": "CH₃", "length_ang": 1.91, "bond_order": 0.76, "charge": -0.9, "angle_from_the_leaving_atom": 92}, {"atoms": "Si2–N3", "group": "NH₃", "length_ang": 1.95, "bond_order": 0.48, "charge": -0.76, "hydrogen_bonds_accepted": 0, "angle_from_the_leaving_atom": 175}, {"atoms": "Si2–N4", "group": "NH₃", "length_ang": 1.967, "bond_order": 0.47, "charge": -0.77, "hydrogen_bonds_accepted": 0, "angle_from_the_leaving_atom": 90}, {"atoms": "Si2–F7", "group": "F", "length_ang": 1.741, "bond_order": 0.46, "charge": -0.6, "hydrogen_bonds_accepted": 1, "angle_from_the_leaving_atom": 91}, {"atoms": "Si2–O11", "group": "O(P)", "length_ang": 1.753, "bond_order": 0.54, "charge": -0.99, "hydrogen_bonds_accepted": 0, "angle_from_the_leaving_atom": 84}]}], "ways_into_side_wells": [{"from": "intermediate 1", "to": "an adduct", "point": "saddle 7", "what": "Between the two ends of its descents, Si2–O11 forms.", "unstable_mode_per_cm": "54i", "that_mode_mostly_changes": ["Si2–O11"], "free_energy_at_25_C_kJ_per_mol": {"ωB97M-V": -46.1, "PBE0-D3(BJ)": -38.4, "r²SCAN-D4": -46.5, "LC-ωPBE-D3(BJ)": -47.1, "ωB97M-V in C-PCM": -31.9}, "energy_without_thermal_terms_by_ωB97M-V_kJ_per_mol": -134.6, "centre": "Si2", "centre's_charge": 1.72, "centre's_neighbours": [{"atoms": "Si2–N5", "group": "NH(Si), which leaves", "length_ang": 1.755, "bond_order": 0.73, "charge": -1.18, "hydrogen_bonds_accepted": 0}, {"atoms": "Si2–C1", "group": "CH₃", "length_ang": 1.864, "bond_order": 0.81, "charge": -0.91, "angle_from_the_leaving_atom": 107}, {"atoms": "Si2–N3", "group": "NH₃", "length_ang": 1.936, "bond_order": 0.48, "charge": -0.75, "hydrogen_bonds_accepted": 0, "angle_from_the_leaving_atom": 91}, {"atoms": "Si2–N4", "group": "NH₃", "length_ang": 1.948, "bond_order": 0.48, "charge": -0.76, "hydrogen_bonds_accepted": 0, "angle_from_the_leaving_atom": 91}, {"atoms": "Si2–F7", "group": "F", "length_ang": 1.696, "bond_order": 0.53, "charge": -0.59, "hydrogen_bonds_accepted": 1, "angle_from_the_leaving_atom": 149}, {"atoms": "Si2–O11", "group": "O(P)", "length_ang": 2.744, "bond_order": 0.08, "charge": -1.06, "hydrogen_bonds_accepted": 0, "angle_from_the_leaving_atom": 76}]}, {"from": "an adduct", "to": "intermediate 5", "point": "saddle 8", "what": "Between the two ends of its descents, H28 moves from O8 to O15 and H36 moves from O15 to N5.", "unstable_mode_per_cm": "1115i", "that_mode_mostly_changes": ["N5–H36", "O15–H36"], "free_energy_at_25_C_kJ_per_mol": {"ωB97M-V": -53.1, "PBE0-D3(BJ)": -58.3, "r²SCAN-D4": -70.7, "LC-ωPBE-D3(BJ)": -62.8, "ωB97M-V in C-PCM": -46.1}, "energy_without_thermal_terms_by_ωB97M-V_kJ_per_mol": -130.2, "centre": "Si2", "centre's_charge": 1.68, "centre's_neighbours": [{"atoms": "Si2–N5", "group": "NH(Si), which leaves", "length_ang": 1.9, "bond_order": 0.54, "charge": -1.04, "hydrogen_bonds_accepted": 1}, {"atoms": "Si2–C1", "group": "CH₃", "length_ang": 1.909, "bond_order": 0.76, "charge": -0.9, "angle_from_the_leaving_atom": 94}, {"atoms": "Si2–N3", "group": "NH₃", "length_ang": 2.026, "bond_order": 0.41, "charge": -0.76, "hydrogen_bonds_accepted": 0, "angle_from_the_leaving_atom": 94}, {"atoms": "Si2–N4", "group": "NH₃", "length_ang": 2.008, "bond_order": 0.44, "charge": -0.75, "hydrogen_bonds_accepted": 0, "angle_from_the_leaving_atom": 171}, {"atoms": "Si2–F7", "group": "F", "length_ang": 1.709, "bond_order": 0.49, "charge": -0.64, "hydrogen_bonds_accepted": 0, "angle_from_the_leaving_atom": 88}, {"atoms": "Si2–O11", "group": "O(P)", "length_ang": 1.79, "bond_order": 0.52, "charge": -0.99, "hydrogen_bonds_accepted": 0, "angle_from_the_leaving_atom": 92}], "other_changing_bonds": [{"atoms": "N5–H36", "length_ang": 1.307, "bond_order": 0.41}, {"atoms": "O8–H28", "length_ang": 1.072, "bond_order": 0.57}, {"atoms": "O15–H28", "length_ang": 1.403, "bond_order": 0.27}, {"atoms": "O15–H36", "length_ang": 1.216, "bond_order": 0.43}]}], "net_reaction": {"about": "That bond's reaction with the neutral reagent, between separate molecules in the continuum with no explicit water, each at 1 mol/L but for water, which is pure. Against eight measured equilibria, ωB97M-V's net reactions are 28 kJ/mol (109%) too favourable for the four in which HF replaces a borate's OH, and 6 (47%) off on average for the rest. Against the NBS tables (Wagman et al., J. Phys. Chem. Ref. Data 11, Suppl. 2, 1982), ωB97M-V in SMD hydrates a lone HF 14 kJ/mol (43%) too weakly, and a water 4 kJ/mol (16%) too strongly, which by itself makes the side with HF too high.", "smiles": "C[Si](N)(N)N[SiH3] + F >> C[Si](N)(N)F + N[SiH3]", "free_energy_at_25_C_kJ_per_mol": {"ωB97M-V": -87.0, "PBE0-D3(BJ)": -81.7, "r²SCAN-D4": -90.6, "LC-ωPBE-D3(BJ)": -82.3, "CCSD(T)": -84.4, "ωB97M-V in C-PCM": -87.7}, "energy_without_thermal_terms_by_ωB97M-V_kJ_per_mol": -80.1}, "other_saddles_or_held_points": {"about": "These are the structures' own B3LYP-D4 energies, with no thermal terms, above the reactants' complex. None is on the paths above.", "list": [{"between": ["intermediate 5", "intermediate 2"], "is_a_saddle": true, "energy_kJ_per_mol": 8.2, "changing_bonds_ang": ["Si–O 2.82"]}, {"between": ["intermediate 2", "an adduct"], "is_a_saddle": true, "energy_kJ_per_mol": 8.8, "changing_bonds_ang": ["N–H 1.30", "O–H 1.20"]}, {"between": ["intermediate 5", "an adduct"], "is_a_saddle": true, "energy_kJ_per_mol": 9.5, "changing_bonds_ang": ["Si–F 2.63"]}, {"between": ["an adduct", "an adduct"], "is_a_saddle": true, "energy_kJ_per_mol": 10.0, "changing_bonds_ang": ["N–H 1.35", "F–H 1.43", "O–H 1.04", "O–H 1.03", "O–H 1.18", "O–H 1.52"]}, {"between": ["intermediate 1", "an adduct"], "is_a_saddle": true, "energy_kJ_per_mol": 17.0, "changing_bonds_ang": ["N–H 1.58", "N–H 1.37", "O–H 1.05", "O–H 1.15"]}, {"between": ["intermediate 1", "an adduct"], "is_a_saddle": true, "energy_kJ_per_mol": 18.2, "changing_bonds_ang": ["Si–O 2.44"]}, {"between": ["the reactants' complex", "an adduct"], "is_a_saddle": true, "energy_kJ_per_mol": 45.3, "changing_bonds_ang": ["Si–O 2.24", "F–H 1.35", "O–H 1.06"]}, {"between": ["the reactants' complex", "an adduct"], "is_a_saddle": true, "energy_kJ_per_mol": 64.0, "changing_bonds_ang": ["Si–F 2.19"]}]}, "starts_in_the_search": 9025, "doubts": ["Some of these results are doubtful; see the notes after them."], "series": ["Si–NHSiH₃, with NH₂ or CH₃ on the centre, in which what changes is the number of CH₃ groups on the centre", "Si(CH₃)(NH₂)₂–NHSiH₃ with each etchant"], "structures_ang": {"the separate cluster": ["C -0.803 -0.212 -2.099", "Si 0.226 -0.008 -0.558", "N 0.788 1.567 -0.137", "N 1.670 -0.920 -0.812", "N -0.777 -0.439 0.795", "Si -0.579 0.009 2.448", "H -1.707 0.415 -2.049", "H -0.234 0.074 -2.998", "H -1.126 -1.260 -2.221", "H 0.125 2.284 0.151", "H 1.556 1.983 -0.659", "H 1.611 -1.806 -1.311", "H 2.357 -0.991 -0.062", "H -1.529 -1.103 0.607", "H 0.823 -0.178 2.911", "H -0.931 1.430 2.718", "H -1.470 -0.845 3.276"], "the reactants' complex": ["C 2.405 -1.689 1.252", "Si 0.819 -0.888 0.822", "N 0.491 -1.132 -0.947", "N 1.004 0.914 0.868", "N -0.536 -1.314 1.727", "Si -0.750 -2.465 3.015", "F 1.672 0.613 -2.494", "O -1.101 2.101 -0.310", "P -1.172 2.672 -1.719", "O 0.287 2.705 -2.354", "O -2.012 1.654 -2.632", "O -1.760 4.037 -1.876", "O -2.796 0.366 0.784", "O 3.313 1.524 -0.677", "O -2.246 -0.795 -1.569", "H 2.329 -2.783 1.152", "H 3.195 -1.329 0.574", "H 2.695 -1.449 2.287", "H 0.771 -2.076 -1.245", "H -0.527 -1.051 -1.184", "H 1.042 1.262 1.834", "H 0.192 1.421 0.390", "H -1.395 -0.790 1.489", "H -1.756 -3.491 2.642", "H -1.219 -1.787 4.249", "H 0.555 -3.116 3.266", "H -2.261 1.123 0.419", "H 1.884 1.236 0.392", "H 0.801 1.828 -2.395", "H 3.465 2.470 -0.820", "H -3.642 0.738 1.075", "H -2.821 -1.468 -1.963", "H 2.795 1.219 -1.468", "H -2.650 -0.535 -0.702", "H -2.077 0.721 -2.286", "H 1.004 -0.445 -1.593"], "saddle 1": ["C -0.546 -1.716 2.319", "Si 0.264 -0.765 0.952", "N -0.663 -1.341 -0.502", "N -0.261 0.952 1.319", "N 1.921 -1.094 0.967", "Si 3.232 -0.648 -0.094", "F 1.103 0.579 -0.837", "O -1.936 2.137 -0.463", "P -1.506 2.651 -1.829", "O -0.541 3.913 -1.624", "O -0.586 1.536 -2.520", "O -2.584 3.040 -2.783", "O -3.235 -0.216 -0.410", "O -0.709 -4.177 -0.439", "O 1.762 3.134 -0.545", "H -0.372 -2.797 2.201", "H -0.145 -1.408 3.298", "H -1.634 -1.542 2.326", "H -0.696 -2.388 -0.511", "H -1.660 -1.002 -0.486", "H -0.764 1.008 2.213", "H -0.891 1.399 0.583", "H 2.192 -1.730 1.719", "H 4.385 -1.422 0.453", "H 3.623 0.777 -0.031", "H 3.061 -1.086 -1.497", "H -3.660 -0.311 0.455", "H 0.549 1.578 1.398", "H 0.321 3.687 -1.163", "H -0.032 -4.570 -1.013", "H -2.860 0.705 -0.420", "H 1.862 3.318 0.401", "H -0.468 -4.468 0.455", "H 1.624 2.155 -0.609", "H 0.095 1.142 -1.896", "H -0.246 -1.030 -1.384"], "intermediate 1": ["C 2.968 -1.970 0.593", "Si 1.498 -0.865 0.337", "N 0.104 -1.154 1.534", "N 0.588 -2.203 -0.827", "N 1.351 0.315 -0.938", "Si 2.311 1.783 -1.014", "F 2.003 0.405 1.418", "O -2.060 0.371 1.098", "P -2.228 1.548 0.172", "O -1.256 1.362 -1.103", "O -1.710 2.874 0.895", "O -3.594 1.814 -0.383", "O -4.578 -0.604 -1.305", "O 0.355 2.381 2.506", "O -1.951 -1.266 -2.107", "H 3.802 -1.438 1.072", "H 2.686 -2.820 1.238", "H 3.315 -2.387 -0.365", "H 1.157 -0.060 -1.868", "H 0.393 -0.920 2.490", "H 1.137 -2.372 -1.677", "H -0.361 -1.934 -1.150", "H -0.340 1.026 -0.902", "H 2.244 2.243 -2.423", "H 3.731 1.555 -0.652", "H 1.754 2.838 -0.140", "H -2.888 -1.216 -1.811", "H -0.741 -0.534 1.329", "H -0.247 -2.117 1.562", "H -0.919 2.713 1.490", "H -4.297 0.280 -0.957", "H -4.946 -1.066 -0.537", "H 0.967 1.720 2.124", "H 0.900 3.168 2.658", "H -1.647 -0.348 -1.978", "H 0.496 -3.121 -0.376"], "saddle 2": ["C -2.106 2.576 1.039", "Si -1.236 0.946 0.865", "N 0.433 1.869 0.287", "N -0.218 0.276 2.262", "N -1.215 -0.011 -0.653", "Si -2.788 -0.326 -1.458", "F -2.523 -0.025 1.426", "O 1.926 -2.950 -0.789", "P 0.974 -2.681 0.354", "O 0.826 -4.043 1.235", "O -0.455 -2.345 -0.131", "O 1.463 -1.654 1.371", "O 0.645 0.867 -2.661", "O 2.783 -0.696 -2.043", "O 2.945 0.380 0.511", "H -3.184 2.453 1.211", "H -1.678 3.126 1.895", "H -1.953 3.199 0.144", "H 0.618 2.680 0.888", "H 0.341 2.242 -0.664", "H 0.398 0.969 2.706", "H 0.596 -4.819 0.700", "H -0.539 0.332 -1.368", "H -3.391 -1.547 -0.891", "H -2.477 -0.518 -2.891", "H -3.683 0.837 -1.278", "H 1.308 1.312 0.297", "H 0.313 0.623 -3.537", "H -0.809 -0.115 3.003", "H 0.424 -0.515 1.935", "H 1.422 0.267 -2.499", "H 3.039 -0.208 -1.230", "H 2.454 -1.556 -1.673", "H -0.797 -1.133 -0.385", "H 3.652 0.611 1.132", "H 2.489 -0.422 0.889"], "intermediate 2": ["C -2.124 2.558 1.042", "Si -1.224 0.946 0.878", "N 0.425 1.881 0.294", "N -0.196 0.265 2.252", "N -1.208 0.001 -0.676", "Si -2.802 -0.276 -1.492", "F -2.494 -0.055 1.414", "O 1.957 -2.965 -0.760", "P 0.978 -2.710 0.370", "O 0.907 -4.065 1.285", "O -0.447 -2.429 -0.113", "O 1.454 -1.654 1.375", "O 0.635 0.847 -2.643", "O 2.763 -0.719 -2.038", "O 2.916 0.381 0.502", "H -3.194 2.418 1.246", "H -1.683 3.138 1.871", "H -2.007 3.162 0.128", "H 0.610 2.685 0.904", "H 0.328 2.269 -0.651", "H 0.437 0.947 2.687", "H 0.657 -4.850 0.771", "H -0.526 0.353 -1.391", "H -3.412 -1.491 -0.925", "H -2.487 -0.454 -2.924", "H -3.647 0.916 -1.280", "H 1.304 1.327 0.294", "H 0.306 0.620 -3.525", "H -0.779 -0.122 3.002", "H 0.436 -0.541 1.911", "H 1.409 0.241 -2.487", "H 3.023 -0.220 -1.234", "H 2.443 -1.579 -1.652", "H -0.842 -1.013 -0.435", "H 3.622 0.613 1.121", "H 2.464 -0.427 0.877"], "saddle 3": ["C -3.021 -0.048 -0.001", "Si -1.436 -0.603 0.773", "N -0.462 -1.631 -0.448", "N -2.131 -2.301 1.451", "N -0.333 0.899 0.401", "Si -0.572 2.397 1.380", "F -1.248 -0.237 2.372", "O 1.628 -0.527 -1.827", "P 2.790 -0.118 -0.916", "O 2.310 0.128 0.521", "O 3.638 1.015 -1.459", "O 3.711 -1.472 -0.884", "O 1.175 -1.901 1.863", "O 2.106 3.227 -2.026", "O -0.079 1.433 -2.437", "H -3.507 -0.884 -0.529", "H -3.714 0.298 0.783", "H -2.872 0.775 -0.715", "H -1.093 -2.076 -1.127", "H 0.037 -2.389 0.035", "H -2.890 -2.130 2.121", "H -1.421 -2.843 1.960", "H 0.690 0.630 0.498", "H -0.067 3.521 0.565", "H -2.015 2.552 1.650", "H 0.209 2.249 2.622", "H 4.519 -1.360 -0.358", "H 1.122 -1.656 2.798", "H 2.705 2.469 -1.811", "H -0.424 1.135 -0.609", "H 0.296 -1.142 -1.010", "H 1.694 -1.170 1.431", "H 1.267 2.781 -2.252", "H -0.662 1.225 -3.182", "H -2.517 -2.922 0.731", "H 0.566 0.677 -2.364"], "intermediate 3": ["C -3.021 0.117 -0.232", "Si -1.342 -0.075 0.658", "N -0.666 -1.380 -0.647", "N -2.009 -1.568 1.774", "N -0.553 1.382 -0.442", "Si -0.230 2.956 0.367", "F -1.752 1.023 1.912", "O 4.156 0.540 -1.451", "P 2.950 -0.105 -0.858", "O 1.660 -0.069 -1.662", "O 2.648 0.567 0.568", "O 3.314 -1.630 -0.523", "O 0.254 -0.276 1.424", "O 1.601 -2.648 1.258", "O 1.230 1.869 -3.532", "H -3.421 1.130 -0.064", "H -2.939 -0.021 -1.323", "H -3.783 -0.594 0.126", "H -1.330 -1.546 -1.409", "H -0.457 -2.297 -0.242", "H -2.723 -1.222 2.423", "H -1.281 -2.008 2.345", "H 0.322 1.022 -0.872", "H -1.531 3.602 0.629", "H 0.540 2.721 1.600", "H 0.562 3.776 -0.578", "H 2.681 -2.068 0.119", "H 1.759 0.284 0.930", "H 2.054 -2.875 2.085", "H -1.174 1.549 -1.242", "H 0.219 -1.052 -1.083", "H 0.250 0.065 2.330", "H 1.098 -1.817 1.452", "H 1.933 1.804 -4.195", "H -2.455 -2.316 1.233", "H 1.438 1.159 -2.876"], "saddle 4": ["C -1.512 -0.146 -2.258", "Si -0.101 0.463 -1.191", "N 1.214 0.493 -2.628", "N -1.068 0.719 0.454", "N 1.962 1.372 0.224", "Si 2.124 3.115 0.256", "F -0.172 2.128 -1.381", "O -1.658 -1.913 1.627", "P -1.981 -3.058 0.693", "O -0.869 -3.156 -0.444", "O -2.198 -4.409 1.294", "O -3.266 -2.641 -0.207", "O 0.614 -0.968 -0.610", "O 0.275 1.218 3.141", "O 0.886 -1.281 2.144", "H -1.229 -1.069 -2.790", "H -2.413 -0.370 -1.668", "H -1.785 0.607 -3.015", "H 0.906 1.079 -3.411", "H 1.374 -0.449 -2.998", "H -1.875 1.331 0.305", "H -0.526 1.138 1.224", "H 1.810 0.960 1.147", "H 0.885 3.695 0.820", "H 2.356 3.587 -1.128", "H 3.267 3.572 1.095", "H -4.097 -2.636 0.297", "H -0.331 -2.317 -0.572", "H 1.064 1.714 3.403", "H 2.770 0.886 -0.173", "H 2.130 0.851 -2.343", "H 0.903 -1.009 0.328", "H 0.597 0.308 2.945", "H 1.410 -1.993 2.541", "H -1.422 -0.182 0.826", "H -0.042 -1.635 2.056"], "the products' complex": ["C 3.132 -0.975 0.102", "Si 1.865 0.388 0.166", "N 2.044 0.638 2.114", "N 1.672 0.408 -1.792", "N -1.458 -1.954 1.698", "Si -0.199 -3.014 1.101", "F 2.416 1.934 0.022", "O -4.129 0.176 -1.901", "P -3.048 -0.055 -0.895", "O -3.139 0.990 0.321", "O -1.621 -0.036 -1.426", "O -3.338 -1.436 -0.160", "O 0.265 0.151 0.417", "O -0.587 2.245 -2.331", "O -1.619 3.163 0.035", "H 3.338 -1.428 1.082", "H 4.079 -0.564 -0.289", "H 2.813 -1.772 -0.587", "H 1.752 -0.199 2.629", "H 3.007 0.841 2.403", "H 1.034 1.153 -2.117", "H 1.301 -0.475 -2.159", "H -1.916 -2.267 2.556", "H -0.678 -4.402 1.309", "H 0.008 -2.774 -0.344", "H 1.099 -2.841 1.802", "H -2.645 -1.676 0.552", "H -0.400 0.057 -0.323", "H -0.932 2.547 -3.184", "H -1.141 -0.990 1.831", "H 1.463 1.410 2.457", "H -2.589 1.820 0.206", "H -1.066 1.395 -2.124", "H -1.222 3.003 -0.857", "H 2.573 0.561 -2.257", "H -2.137 3.977 -0.057"], "saddle 5": ["C -3.079 0.959 -0.274", "Si -1.625 0.120 0.497", "N -0.986 -0.913 -0.966", "N -2.353 -1.512 1.183", "N -0.167 1.271 0.235", "Si -0.131 2.835 1.138", "F -1.576 0.578 2.105", "O 3.201 -1.559 -0.714", "P 3.165 -0.093 -0.318", "O 2.211 0.197 0.853", "O 2.945 0.871 -1.478", "O 4.682 0.171 0.248", "O 0.500 -1.616 1.850", "O 0.978 -2.947 -0.546", "O 0.539 0.969 -2.548", "H -3.610 1.586 0.459", "H -2.761 1.602 -1.110", "H -3.791 0.218 -0.672", "H -1.761 -1.403 -1.429", "H -0.278 -1.653 -0.752", "H -3.095 -1.322 1.867", "H -1.609 -2.014 1.687", "H 0.764 0.788 0.478", "H 0.779 3.718 0.377", "H -1.495 3.395 1.169", "H 0.396 2.575 2.489", "H 4.819 1.090 0.530", "H 0.630 -2.353 1.224", "H 1.022 -3.730 -1.113", "H -0.052 1.451 -0.782", "H -0.550 -0.316 -1.693", "H 1.210 -0.978 1.576", "H 1.852 -2.459 -0.655", "H 0.486 1.683 -3.199", "H -2.746 -2.159 0.489", "H 1.485 0.953 -2.208"], "intermediate 4": ["C -2.805 0.714 -0.278", "Si -1.284 -0.033 0.583", "N -0.623 -0.688 -1.144", "N -2.164 -1.747 0.943", "N -0.169 1.562 0.385", "Si -0.400 2.890 1.582", "F -1.710 0.452 2.154", "O 2.203 -1.685 -1.133", "P 2.889 -0.377 -0.765", "O 2.326 0.216 0.545", "O 2.918 0.654 -1.879", "O 4.429 -0.822 -0.448", "O 0.219 -0.836 1.354", "O 0.943 -3.225 0.609", "O 0.498 1.658 -2.510", "H -3.529 1.112 0.450", "H -2.533 1.537 -0.959", "H -3.330 -0.040 -0.889", "H -1.318 -1.272 -1.617", "H 0.262 -1.223 -1.128", "H -3.178 -1.613 1.010", "H -1.871 -2.149 1.840", "H 0.839 1.292 0.390", "H 0.392 4.038 1.081", "H -1.829 3.246 1.634", "H 0.130 2.438 2.880", "H 5.002 -0.068 -0.230", "H 0.381 -1.818 1.186", "H 1.540 -3.673 1.227", "H -0.303 1.933 -0.567", "H -0.435 0.105 -1.782", "H 1.146 -0.416 1.084", "H 1.532 -2.743 -0.044", "H 0.433 1.751 -3.471", "H -2.018 -2.479 0.239", "H 1.416 1.309 -2.332"], "saddle 6": ["C -2.829 0.235 0.437", "Si -1.029 -0.193 0.895", "N -0.754 -1.024 -0.883", "N -1.589 -1.913 1.681", "N -0.298 1.494 0.216", "Si -0.621 2.976 1.186", "F -1.079 0.481 2.460", "O 3.416 -1.512 -1.063", "P 2.826 -0.131 -1.230", "O 2.442 0.509 0.143", "O 1.654 -0.052 -2.194", "O 4.040 0.785 -1.793", "O 0.677 -0.718 1.245", "O 1.668 -3.031 0.370", "O -0.194 1.853 -2.682", "H -3.382 0.645 1.296", "H -2.886 0.973 -0.380", "H -3.373 -0.661 0.091", "H -1.535 -0.833 -1.517", "H -0.669 -2.045 -0.840", "H -2.407 -1.754 2.277", "H -0.877 -2.340 2.281", "H 0.731 1.412 0.111", "H -0.267 4.125 0.321", "H -2.052 3.032 1.534", "H 0.254 2.952 2.372", "H 3.771 1.698 -1.992", "H 0.938 -1.658 1.026", "H 2.151 -3.565 1.018", "H -0.608 1.647 -0.762", "H 0.106 -0.698 -1.367", "H 1.560 -0.122 0.760", "H 2.367 -2.561 -0.162", "H -0.811 1.439 -3.302", "H -1.870 -2.630 1.004", "H 0.530 1.185 -2.557"], "intermediate 5": ["C -0.066 2.259 1.681", "Si 0.120 0.697 0.598", "N 1.523 1.470 -0.514", "N -1.239 1.313 -0.682", "N -1.290 -0.248 1.624", "Si -0.746 -1.471 2.830", "F 1.354 0.029 1.630", "O 1.474 -2.716 -1.249", "P 0.538 -1.487 -1.683", "O -0.707 -2.078 -2.292", "O 0.193 -0.789 -0.329", "O 1.326 -0.536 -2.565", "O -2.763 -1.257 -0.725", "O 3.097 -1.857 0.699", "O -0.120 1.575 -3.433", "H 0.526 3.109 1.304", "H 0.270 2.059 2.711", "H -1.113 2.599 1.741", "H 2.391 1.552 0.022", "H 1.719 0.881 -1.342", "H -1.698 2.179 -0.388", "H -0.872 1.482 -1.636", "H -1.886 0.444 2.094", "H 0.106 -2.464 2.155", "H -0.056 -0.768 3.927", "H -1.970 -2.127 3.348", "H 1.302 2.411 -0.852", "H 2.509 -1.160 1.064", "H -1.978 0.603 -0.799", "H 0.412 0.763 -3.226", "H -3.624 -1.574 -1.031", "H 2.156 -2.446 -0.569", "H 3.880 -1.384 0.378", "H -2.085 -1.636 -1.345", "H -1.909 -0.715 0.938", "H -0.775 1.289 -4.087"], "saddle 7": ["C -2.272 -2.735 -0.007", "Si -1.090 -1.304 -0.180", "N -1.594 -0.643 -1.929", "N -0.362 -1.295 1.628", "N 0.414 -1.947 -0.816", "Si 1.757 -1.349 -1.711", "F -1.978 0.031 0.373", "O 0.338 3.055 0.695", "P 1.143 1.709 0.352", "O 1.451 0.968 1.633", "O 0.419 0.928 -0.707", "O 2.510 2.299 -0.216", "O 2.512 2.551 -2.873", "O 0.008 1.485 3.865", "O -1.867 2.292 2.012", "H -1.779 -3.582 0.498", "H -2.619 -3.091 -0.989", "H -3.157 -2.459 0.588", "H -1.425 -1.324 -2.674", "H -2.578 -0.364 -1.979", "H -1.069 -1.141 2.353", "H 0.122 -2.168 1.852", "H 0.628 -2.850 -0.384", "H 2.788 -0.603 -0.946", "H 1.351 -0.540 -2.887", "H 2.458 -2.558 -2.238", "H -1.034 0.193 -2.133", "H -0.528 2.862 1.162", "H 0.337 -0.531 1.714", "H 2.524 2.404 -1.210", "H 2.102 1.755 -3.249", "H -0.138 0.634 4.303", "H 0.595 1.280 3.090", "H 3.401 2.576 -3.262", "H -2.027 1.487 1.484", "H -1.341 1.975 2.785"], "saddle 8": ["C 1.065 0.921 -1.921", "Si -0.525 0.234 -1.119", "N -1.022 -0.609 -2.893", "N -1.676 1.768 -1.714", "N 0.319 -1.333 -0.452", "Si 0.062 -2.973 -1.030", "F -2.007 -0.401 -0.553", "O -1.481 0.554 2.526", "P -1.113 1.721 1.548", "O -2.314 2.475 1.085", "O -0.246 1.123 0.410", "O -0.162 2.715 2.330", "O 2.143 -0.863 3.235", "O 2.191 1.825 3.006", "O -0.155 -1.471 2.022", "H 1.482 0.219 -2.662", "H 0.920 1.886 -2.431", "H 1.837 1.075 -1.151", "H -0.303 -1.242 -3.256", "H -1.904 -1.131 -2.873", "H -2.073 2.222 -0.877", "H -2.474 1.496 -2.295", "H 1.329 -1.152 -0.438", "H 0.516 -3.142 -2.435", "H -1.382 -3.286 -0.953", "H 0.826 -3.911 -0.172", "H -1.129 0.106 -3.620", "H -0.939 -0.354 2.346", "H -1.162 2.486 -2.231", "H 0.743 2.342 2.594", "H 2.860 -1.301 2.753", "H 2.823 2.048 2.305", "H 2.208 0.830 3.067", "H 1.302 -1.160 2.784", "H -0.600 -2.303 2.242", "H 0.044 -1.413 0.823"]}, "notes_on_the_results": {"doubts": ["A side branch leads to intermediate 5, with another of the molecules bound to the centre. By a scan on the learned potential, with ωB97M-V's energy at its top, breaking the named bond from there, or one like it, is easier than returning to the path. That rival reaction may well be the main one, and the barrier leaves its branch out."]}, "run_times": ["search by a learned potential (OrbMol-v2) plus a model of solvation (36 atoms): 846 s on 32 vCPUs (AMD EPYC).", "convergence of saddles, with the descents to their ends, by B3LYP-D4 in C-PCM water, in PySCF, 18 runs (36 atoms): 412 to 3,634 s each on 16 vCPUs (AMD EPYC, Intel Xeon).", "relaxation of the lowest candidates by B3LYP-D4 in C-PCM water, in PySCF, 7 runs (36 atoms): 382 to 1,163 s each on 16 vCPUs (AMD EPYC, Intel Xeon).", "vibrations by B3LYP-D4 in C-PCM water, in PySCF, 15 runs (36 atoms): 1,202 to 4,522 s each on 32 vCPUs (AMD EPYC, Intel Xeon).", "def2-TZVPD single points in PySCF, in four functionals in SMD water, and in ωB97M-V also in C-PCM and a vacuum, 19 runs (36 atoms): 1,002 to 1,639 s each on 8 vCPUs (AMD EPYC, Intel Xeon).", "search by a learned potential (OrbMol-v2) plus a model of solvation, 4 runs (12 to 19 atoms): 130 to 689 s each on 16 vCPUs (AMD EPYC, Intel Xeon).", "relaxation of the lowest candidates by B3LYP-D4 in C-PCM water, in PySCF, 4 runs (2 to 17 atoms): 12 to 327 s each on 4 vCPUs (AMD EPYC).", "vibrations by B3LYP-D4 in C-PCM water, in PySCF, 3 runs (17 to 19 atoms): 150 to 307 s each on 16 vCPUs (AMD EPYC, Intel Xeon).", "relaxation of the lowest candidates by B3LYP-D4 in C-PCM water, in PySCF, 2 runs (19 atoms): 194 to 320 s each on 8 vCPUs (AMD EPYC, Intel Xeon).", "def2-TZVPD single points in PySCF, in four functionals in SMD water, and in ωB97M-V also in C-PCM and a vacuum, 6 runs (2 to 19 atoms): 11 to 429 s each on 4 vCPUs (AMD EPYC).", "search by a learned potential (OrbMol-v2) plus a model of solvation, 2 runs (2 to 7 atoms): 11 to 22 s each on 4 vCPUs (AMD EPYC).", "vibrations by B3LYP-D4 in C-PCM water, in PySCF, 3 runs (2 to 12 atoms): 7 to 196 s each on 4 vCPUs (AMD EPYC)."]}